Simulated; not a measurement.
{"formula": "Tl2CuAsO4", "space_group": "P2_1", "property": "elastic stiffness", "method": {"name": "r²SCAN, from the stresses under strains of about 1% with the atoms relaxed, at 0 K", "program": "dft", "known_error": "In our tests of r²SCAN on semiconductors and insulators without moments, the bulk modulus was typically 6% from the measured one (167 crystals), and the shear modulus 4%, mostly too high (57)."}, "notes": ["The constants are the independent ones, in Voigt's notation, with x along a and y in the plane of a and b.", "The first three moduli are a polycrystal's, as Hill's means of Reuss's and Voigt's bounds, and they give the sound speeds and the Debye temperature. The hydrostatic bulk modulus is a single crystal's, in the limit of zero pressure. The minimum conductivity is Cahill's estimate of what vibrations alone would carry in the same solid fully disordered, at high temperature, and isn't the crystal's.", "An elastically stable crystal can still have unstable vibrations.", "The values leave out spin–orbit coupling.", "The remaining notes are on the crystal's structure and ground state.", "r²SCAN binds monovalent Cu in oxides too weakly against divalent Cu and the metal, by about 0.1 eV for each Cu atom in our test against measurement. So it makes Cu₂O unstable against CuO and Cu, though the real one is stable.", "r²SCAN puts Cu's and Ag's filled d levels too high, so such a compound's gap is typically 0.8 to 1.5 eV too narrow, and can close.", "With spin–orbit coupling a gap in r²SCAN is usually too narrow, so it needn't be nearer the real one than the gap without."], "caution": "The crystal's structure or ground state is in some doubt; see the notes after the results.", "structure": {"cell": {"a": 6.283, "b": 5.243, "c": 8.672, "beta": 98.08}, "sites": [["Tl", "2a", 0.1749, -0.0332, 0.1708], ["Tl", "2a", 0.2778, 0.5, 0.5023], ["Cu", "2a", 0.4001, 0.3792, 0.9934], ["As", "2a", 0.2153, 1.003, 0.7658], ["O", "2a", 0.0415, 0.8876, 0.8799], ["O", "2a", 0.1301, 0.959, 0.5751], ["O", "2a", 0.2384, 0.3286, 0.7997], ["O", "2a", 0.5323, 0.3781, 0.1952]], "relaxed_in": "r²SCAN", "starting_structure": "a calculated one from the Materials Project"}, "values": {"bulk_modulus_GPa": 21.3, "shear_modulus_GPa": 9.7, "young_modulus_GPa": 25.2, "poisson_ratio": 0.3, "elastically_stable": true, "elastic_constants_GPa": {"C11": 30.5, "C12": 14.2, "C13": 16.9, "C22": 32.2, "C23": 20.0, "C33": 34.9, "C44": 13.7, "C55": 9.5, "C66": 14.0, "C15": 5.8, "C25": -0.5, "C35": 4.8, "C46": 1.0}, "density_g_per_cm3": 7.18, "hydrostatic_bulk_modulus_GPa": 20.4, "bulk_modulus_bounds_GPa": [20.4, 22.2], "shear_modulus_bounds_GPa": [8.8, 10.5], "universal_anisotropy_index": 1.1, "bulk_over_shear_modulus": 2.21, "young_moduli_along_x_y_z_GPa": [19.2, 17.9, 18.6], "linear_compressibilities_along_x_y_z_per_TPa": [23.8, 12.2, 12.9], "longitudinal_sound_speed_km_per_s": 2.18, "transverse_sound_speed_km_per_s": 1.16, "mean_sound_speed_km_per_s": 1.3, "debye_temperature_K": 148, "minimum_lattice_thermal_conductivity_W_per_m_K": 0.37}, "ground_state": {"method": "r²SCAN", "program": "dft", "energy_above_hull_meV_per_atom": 29, "magnetic_order": "none"}, "notes_on_the_results": {"notes": ["The remaining notes are on the crystal's structure and ground state.", "The crystal's relaxation moved far from the starting structure.", "Another structure of this formula, one from the Materials Project in space group P2_1/c, lies 11 meV per atom below the crystal."]}, "run_times": {"this_property": ["r²SCAN relaxation in a fixed cell for the elastic constants, 9 runs (16 atoms, 72 k-points): from 15 s (1 step) to 72 s (6 steps) on 16 vCPUs (Intel Xeon), summing to 7.3 min."]}}